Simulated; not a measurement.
{"formula": "HfPdCu", "space_group": "P4/nmm", "property": "electric field gradients and quadrupole couplings", "method": {"name": "r²SCAN", "program": "our DFT code", "known_error": "In our tests on 74 crystals, 83 quadrupole couplings of various elements lay typically 10% from the measured ones, and within 25% four times in five, though small ones can be far off."}, "notes": ["The gradients are for atoms at rest. Vzz is the tensor's principal value of largest size. A coupling is the size of eQVzz/h, for the isotope's tabulated quadrupole moment Q (Stone, IAEA, INDC(NDS)-0833, 2021).", "Spin–orbit coupling is left out, which can move the gradients at and beside Hf. In our tests it moved some heavy elements' by next to nothing, and Bi's in Bi₂Se₃ by over half.", "The gradient at Pd is what is left of large parts that cancel. In our repeats of gradients over 0.3 × 10²¹ V/m² that passed our other checks, our DFT code's and VASP's sizes differed by over a quarter at 3 of 36 sites of Pd and 12 of 55 of Pt."], "caution": "Some of these results are doubtful; see the notes after them.", "structure": {"origin_choice": 2, "cell": {"a": 3.392, "c": 8.335}, "sites": [["Hf", "2c", 0.25, 0.25, 0.2481], ["Pd", "2c", 0.25, 0.25, 0.5968], ["Cu", "2c", 0.25, 0.25, 0.9269]], "relaxed_in": "r²SCAN", "starting_structure": "a calculated one from the Open Quantum Materials Database"}, "values": {"sites": {"Hf": {"Vzz_1e21_V_per_m2": 5.36, "asymmetry": 0.0, "isotope": "177Hf", "quadrupole_coupling_size_MHz": 437, "highest_NQR_line_MHz": 93.6}, "Pd": {"Vzz_1e21_V_per_m2": -9.91, "asymmetry": 0.0, "isotope": "105Pd", "quadrupole_coupling_size_MHz": 158, "highest_NQR_line_MHz": 47.4}, "Cu": {"Vzz_1e21_V_per_m2": -0.82, "asymmetry": 0.0, "Vzz_axis": "along c (along its bonds to Hf and Pd)", "isotope": "63Cu", "quadrupole_coupling_size_MHz": 4.39, "highest_NQR_line_MHz": 2.19}}}, "ground_state": {"method": "r²SCAN", "program": "our DFT code", "energy_above_hull_meV_per_atom": 22, "magnetic_order": "none"}, "notes_on_the_results": {"notes": ["By Löwdin's projections, Cu's d orbitals hold 9.67 electrons, and dxy + dx²−y² − (dxz + dyz)/2 − dz² is +0.03, with z along the axis of Vzz. These counts move charge from anions to cations, so they compare only between sites with like neighbours, and to about 0.03 electron. A positive imbalance makes Vzz more positive, but uneven p orbitals, which aren't counted, often outweigh it.", "At Hf and Pd, a coarser mesh of k-points may change the gradient by up to a quarter, or by 0.04 × 10²¹ V/m² where it is small.", "The remaining notes are on the crystal's structure and ground state.", "The crystal lies 22 meV per atom above another structure of this formula, one from Alexandria in space group I4mm."]}, "run_times": {"this_property": ["Our DFT code, r²SCAN single point with electric field gradients (6 atoms, 4,046 k-points): 22 s on 16 vCPUs (Intel Xeon).", "Our DFT code, r²SCAN single point with electric field gradients (6 atoms, 1,960 k-points): 71 s on 4 vCPUs (Intel Xeon).", "Our DFT code, r²SCAN single point (6 atoms, 968 k-points): 33 s on 4 vCPUs (Intel Xeon).", "Together these used 13 vCPU-minutes."]}}